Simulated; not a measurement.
{"material": "amorphous Zr₅₀Cu₅₀", "nominal_atomic_percent": {"Cu": 50, "Zr": 50}, "how_its_cells_were_made": "The learned potential PET-MAD-S 1.6 cooled 6 melts of about 100 atoms (starting temperature 1700 to 1900 K) at 13 to 15 K/ps, with its pressure corrected to DFT's, to 45% of their starting temperature, and then to 300 K in a few ps. VASP, in r²SCAN at one k-point, without spin, then relaxed each glass's atoms and volume at 0 K. So fast a quench leaves more disorder than a real glass has, and the composition may really crystallise or unmix.", "cell": "Number 6 of 6. One cell's values scatter about the glass's.", "atoms_in_the_cell": {"Cu": 50, "Zr": 50}, "structure": {"method": "A learned potential's quench, relaxed in r²SCAN by VASP.", "cubic_cell_side_angstrom": 12.039, "positions_angstrom": {"Cu": [[3.19, 1.53, 5.25], [9.47, 1.34, 6.63], [11.11, 5.69, 0.48], [0.59, 2.93, 9.35], [7.91, 5.19, 6.81], [6.7, 9.52, 5.54], [7.01, 0.82, 8.81], [6.52, 10.78, 3.37], [8.37, 9.22, 3.29], [3.55, 8.96, 8.92], [0.34, 7.53, 8.54], [9.29, 6.39, 10.66], [10.79, 6.46, 3.23], [11.05, 4.7, 10.17], [1.82, 9.07, 10.58], [6.45, 5.49, 4.79], [8.06, 8.58, 7.48], [1.03, 9.34, 5.86], [11.86, 7.85, 1.56], [7.6, 5.11, 9.39], [2.89, 11.32, 9.1], [7.03, 2.82, 7.28], [5.11, 5.29, 2.6], [10.81, 2.26, 10.8], [10.61, 1.86, 4.26], [2.62, 11.0, 6.75], [2.01, 0.57, 1.17], [5.86, 7.31, 6.14], [2.74, 1.56, 10.15], [4.11, 6.54, 10.27], [1.71, 8.32, 3.47], [10.2, 5.04, 5.06], [7.63, 0.27, 1.57], [4.88, 0.5, 9.92], [0.7, 5.16, 8.29], [8.75, 2.38, 2.37], [10.81, 8.67, 6.61], [10.97, 0.84, 8.65], [9.04, 10.05, 5.67], [11.53, 11.63, 3.05], [10.09, 8.63, 8.86], [0.83, 1.99, 5.12], [6.76, 1.25, 3.65], [0.66, 4.38, 4.43], [3.82, 2.14, 0.16], [6.63, 10.97, 10.46], [5.26, 8.81, 10.68], [5.82, 0.68, 0.05], [0.64, 1.75, 2.75], [10.41, 10.84, 10.48]], "Zr": [[4.56, 1.72, 7.65], [2.54, 3.92, 6.48], [4.71, 11.42, 5.11], [11.3, 3.36, 6.81], [10.06, 6.15, 8.01], [11.37, 11.69, 5.99], [6.35, 9.88, 0.91], [3.74, 4.83, 0.46], [7.11, 0.33, 6.16], [8.7, 7.28, 5.14], [5.25, 3.15, 4.74], [1.15, 3.09, 0.15], [1.3, 6.15, 10.95], [5.99, 3.06, 10.41], [8.04, 5.27, 2.66], [11.28, 8.33, 11.09], [11.16, 9.19, 3.84], [0.45, 6.71, 5.61], [6.49, 6.1, 11.96], [1.85, 11.51, 4.12], [9.02, 11.02, 8.26], [1.44, 5.91, 2.17], [8.91, 3.98, 11.91], [3.1, 4.08, 9.53], [10.97, 3.88, 2.5], [10.73, 1.07, 1.08], [6.01, 7.79, 3.22], [6.32, 3.03, 1.52], [0.47, 10.12, 8.42], [3.75, 9.87, 2.63], [2.86, 6.75, 7.73], [2.74, 3.29, 3.07], [0.96, 10.13, 1.1], [4.44, 0.75, 2.38], [3.57, 7.89, 0.63], [6.15, 7.26, 8.7], [9.6, 10.33, 0.97], [1.52, 1.17, 7.65], [3.62, 10.95, 11.64], [8.13, 8.78, 10.61], [0.57, 0.16, 10.72], [9.06, 2.91, 8.89], [3.69, 8.79, 5.68], [9.02, 11.84, 3.81], [8.35, 3.18, 4.93], [5.28, 4.79, 7.49], [9.03, 7.46, 1.27], [5.58, 10.39, 8.04], [3.54, 6.06, 4.66], [8.43, 0.78, 11.13]]}}, "density": {"method": "The volume that VASP's r²SCAN gave after the learned potential's quench.", "known_error": "Against 31 measured amorphous metals it was 3% high on average, and its root-mean-square error in a change was 9%.", "g_per_cm3": 7.36}, "resistivity": {"method": "Calculated by the Kubo–Greenwood formula, in r²SCAN without spin, by our plane-wave PAW DFT code, at 500 eV on a shifted 3×3×3 mesh. The formula's delta function is broadened to a half-width of 0.1 eV at 1/e of its height. The conductivity is averaged over the axes. The structure is VASP's relaxed one, with no thermal motion, so the temperature enters only by the Fermi function. Spin–orbit coupling, localisation beyond the cell, and a real sample's impurities, voids and surfaces are left out.", "known_error": "It narrowly missed our bar on 93 measured amorphous metals with under 40% of Mn, Fe and Co. It was about 10% low on average, and the root-mean-square error of the logarithm was 26% (32% among films), against 53% for one constant. By a split made afterwards, the 71 that are based on transition metals give 21% against 28%, with 83% of clearly different pairs in the right order, where our bar is 85%. All ten that measure over 300 µΩ cm came out at 0.4 to 0.7 of that. Only one of the 93 held nitrogen, and none was a boride or phosphide of an early transition metal.", "at_300_k_microohm_cm": 164.0, "at_other_broadenings_microohm_cm": {"0.05 eV": 167.0, "0.2 eV": 165.0, "0.4 eV": 162.0}, "notes_on_the_results": {"cautions": ["Among the checked alloys that were calculated at 100 to 200 µΩ cm, one constant did as well as this method (22%), so a small difference from another such alloy may not be real."]}}, "density_of_states": {"method": "Our sums over the same levels, in r²SCAN without spin, by our plane-wave PAW DFT code, each broadened by exp(−x²/s²) with s = 0.15 eV, and counting both spins.", "known_error": "It wasn't checked against measurements. A measured Sommerfeld coefficient is larger than the bare one, by the electrons' coupling to vibrations and spins.", "at_the_fermi_level_per_ev_and_atom": 0.84}, "run_times": ["r²SCAN ground state and Kubo–Greenwood sums in our DFT code (100 atoms): 350 s on 16 vCPUs (AMD EPYC)."]}